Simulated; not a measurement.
{"formula": "C22H30NiS4", "space_group": "P-1", "property": "band gap", "method": {"name": "HSE06, without phonons or spin–orbit coupling, but for the values that name the coupling", "program": "dft", "known_error": ""}, "notes": ["Coordinates of k are in the reciprocal axes of the conventional cell."], "values": {"band_gap_eV": 3.03, "gap_type": "indirect", "valence_top_at": "zone-boundary point k = (0, 0, 0.5)", "conduction_bottom_at": "zone-boundary point k = (0, 0.5, 0)", "least_direct_gap_eV": 3.18, "least_direct_gap_at": "zone-boundary point k = (0, 0, 0.5)", "band_gap_with_spin_orbit_eV": 3.02}, "structure": {"cell": {"a": 7.017, "b": 8.255, "c": 10.366, "alpha": 70.78, "beta": 73.83, "gamma": 90.14}, "sites": [["Ni", "1a", 0, 0, 0], ["C", "2i", 0.0625, 0.4076, 0.8586], ["C", "2i", 0.1382, 0.6423, 0.1552], ["C", "2i", 0.1775, 0.5136, 0.2866], ["C", "2i", 0.2078, 0.8671, 0.4585], ["C", "2i", 0.2449, 0.8162, 0.5902], ["C", "2i", 0.3102, 0.6636, 0.0218], ["C", "2i", 0.3265, 0.9333, 0.1906], ["C", "2i", 0.3552, 0.8661, 0.3366], ["C", "2i", 0.429, 0.7614, 0.6016], ["C", "2i", 0.4245, 0.2415, 0.5193], ["C", "2i", 0.4613, 0.1893, 0.6512], ["H", "2i", 0.0547, 0.5267, 0.8837], ["H", "2i", 0.0547, 0.4965, 0.3833], ["H", "2i", 0.0636, 0.9077, 0.4496], ["H", "2i", 0.1309, 0.8194, 0.6847], ["H", "2i", 0.1779, 0.4332, 0.7564], ["H", "2i", 0.1921, 0.3889, 0.271], ["H", "2i", 0.2882, 0.7625, 0.9284], ["H", "2i", 0.3157, 0.5533, 0.3019], ["H", "2i", 0.28, 0.2825, 0.5122], ["H", "2i", 0.3174, 0.5403, 0.0033], ["H", "2i", 0.3214, 0.0731, 0.1563], ["H", "2i", 0.3468, 0.1889, 0.7465], ["H", "2i", 0.4529, 0.6953, 0.0355], ["H", "2i", 0.4489, 0.906, 0.1116], ["H", "2i", 0.4576, 0.7214, 0.7046], ["S", "2i", 0.09, 0.8518, 0.1826], ["S", "2i", 0.131, 0.24, -0.0011]], "relaxed_in": "r²SCAN+rVV10", "starting_structure": "a measured one from the Crystallography Open Database"}, "ground_state": {"method": "r²SCAN+rVV10", "program": "dft", "energy_above_hull_meV_per_atom": 106, "band_gap_eV": 1.5, "magnetic_order": "none"}, "notes_on_the_results": {"notes": ["The gap with spin–orbit coupling is HSE06's, less the 0.01 eV that the coupling takes from the gap in r²SCAN on this structure."]}, "run_times": {"this_property": ["HSE06 single point with band energies (57 atoms, 30 k-points, bands at 7 k-points): 27 s on 32 vCPUs (AMD EPYC).", "r²SCAN single point, 2 runs (57 atoms): 15 s (24 k-points) and 30 s (84 k-points) on 16 vCPUs (Intel Xeon).", "r²SCAN single point with band energies, 3 runs (57 atoms, 24 k-points): from 11 s (bands at 15 k-points) to 21 s (bands at 93 k-points) on 16 vCPUs, summing to 44 s.", "r²SCAN+SOC single point with band energies (57 atoms, 24 k-points, with a search for the band edges over many further k-points): 29 s on 16 vCPUs (Intel Xeon).", "Together these used 46 vCPU-minutes.", "Of these, the runs added for a study of the band edges with spin–orbit coupling (methods run: r²SCAN, r²SCAN+SOC) used 31 vCPU-minutes.", "A calculation may also rest on runs that weren't added for it."]}}